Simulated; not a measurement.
{"series": "Responses to fields and strains: ZnO with 4 X on cation sites, in a cell of 48 formula units, as a film at +1% strain", "what_changes": "the element X", "about": "These values are gathered from the members' own records, and the series may have further members that aren't given here. A pair of members is compared in the methods that have both. The methods disagree on it if two put it in opposite orders, each by more than any stated margin, and it's otherwise too close to tell if one is within that margin. Signs are counted likewise. A percentage is null where the mean size is within the margin. Agreement between methods doesn't show that they're right.", "quantities": [{"quantity": "the wurtzite phase's static permittivity along c", "methods_and_checks": ["DFT, for one domain at 0 K, from structures that the learned potential PET-MAD proposed. Each functional has its own relaxations. Against measurements, the static permittivity of stress-free cells in r²SCAN+rVV10 had errors of +12 to +18% (2 values) in ZnO and its alloys."], "members": [{"member": "Be", "r²SCAN+rVV10": 9.69, "r²SCAN": 9.82, "PBEsol": 10.76, "LDA": 10.05}, {"member": "Ca", "r²SCAN+rVV10": 10.04, "r²SCAN": 10.15, "PBEsol": 11.09, "LDA": 10.41}, {"member": "Cd", "note": "Its own record lists a doubt. In PBEsol the wurtzite phase's gap is under 0.6 eV, where a functional's error in the gap can weigh heavily on the responses.", "r²SCAN+rVV10": 10.13, "r²SCAN": 10.24, "PBEsol": 11.63, "LDA": 10.84}], "agreement": {"margin": 0.05, "all methods": {"on_each_member's_sign": {"agree": 3, "disagree": 0}, "on_each_pair's_order": {"agree": 3, "disagree": 0}}, "r²SCAN against r²SCAN+rVV10": {"on_each_member's_sign": {"agree": 3, "disagree": 0}, "on_each_pair's_order": {"agree": 3, "disagree": 0}, "mean_difference": 0.117, "mean_absolute_difference_as_percent_of_the_mean_size": 1.2, "mean_absolute_difference_in_changes_between_members_as_percent_of_their_mean_size": 4.5}, "PBEsol against r²SCAN+rVV10": {"on_each_member's_sign": {"agree": 3, "disagree": 0}, "on_each_pair's_order": {"agree": 3, "disagree": 0}, "mean_difference": 1.21, "mean_absolute_difference_as_percent_of_the_mean_size": 12.1, "mean_absolute_difference_in_changes_between_members_as_percent_of_their_mean_size": 102.3}, "LDA against r²SCAN+rVV10": {"on_each_member's_sign": {"agree": 3, "disagree": 0}, "on_each_pair's_order": {"agree": 3, "disagree": 0}, "mean_difference": 0.48, "mean_absolute_difference_as_percent_of_the_mean_size": 4.8, "mean_absolute_difference_in_changes_between_members_as_percent_of_their_mean_size": 79.5}}}, {"quantity": "the wurtzite phase's e33, in C/m²", "methods_and_checks": ["DFT, for one domain at 0 K, from structures that the learned potential PET-MAD proposed. Each functional has its own relaxations. Against measurements, the constants e of stress-free cells in r²SCAN+rVV10 had errors of +9 to +43% (3 values) in ZnO and its alloys."], "members": [{"member": "Be", "r²SCAN+rVV10": 1.43, "r²SCAN": 1.36, "PBEsol": 1.34, "LDA": 1.41}, {"member": "Ca", "r²SCAN+rVV10": 1.69, "r²SCAN": 1.61, "PBEsol": 1.56, "LDA": 1.66}, {"member": "Cd", "note": "Its own record lists a doubt. In PBEsol the wurtzite phase's gap is under 0.6 eV, where a functional's error in the gap can weigh heavily on the responses.", "r²SCAN+rVV10": 1.52, "r²SCAN": 1.45, "PBEsol": 1.42, "LDA": 1.49}], "agreement": {"margin": 0.015, "all methods": {"on_each_member's_sign": {"agree": 3, "disagree": 0}, "on_each_pair's_order": {"agree": 3, "disagree": 0}}, "r²SCAN against r²SCAN+rVV10": {"on_each_member's_sign": {"agree": 3, "disagree": 0}, "on_each_pair's_order": {"agree": 3, "disagree": 0}, "mean_difference": -0.0733, "mean_absolute_difference_as_percent_of_the_mean_size": 4.7, "mean_absolute_difference_in_changes_between_members_as_percent_of_their_mean_size": 3.8}, "PBEsol against r²SCAN+rVV10": {"on_each_member's_sign": {"agree": 3, "disagree": 0}, "on_each_pair's_order": {"agree": 3, "disagree": 0}, "mean_difference": -0.107, "mean_absolute_difference_as_percent_of_the_mean_size": 6.9, "mean_absolute_difference_in_changes_between_members_as_percent_of_their_mean_size": 15.4}, "LDA against r²SCAN+rVV10": {"on_each_member's_sign": {"agree": 3, "disagree": 0}, "on_each_pair's_order": {"agree": 3, "disagree": 0}, "mean_difference": -0.0267, "mean_absolute_difference_as_percent_of_the_mean_size": 1.7, "mean_absolute_difference_in_changes_between_members_as_percent_of_their_mean_size": 3.8}}}, {"quantity": "the wurtzite phase's d33 with its plane clamped, in pm/V", "methods_and_checks": ["DFT, for one domain at 0 K, from structures that the learned potential PET-MAD proposed. Each functional has its own relaxations. Against measurements, the constants d of stress-free cells in r²SCAN+rVV10 had errors of +71 to +122% (2 values) in ZnO and its alloys."], "members": [{"member": "Be", "r²SCAN+rVV10": 6.66, "r²SCAN": 6.4, "PBEsol": 6.4, "LDA": 6.13}, {"member": "Ca", "r²SCAN+rVV10": 10.11, "r²SCAN": 9.64, "PBEsol": 9.46, "LDA": 9.25}, {"member": "Cd", "note": "Its own record lists a doubt. In PBEsol the wurtzite phase's gap is under 0.6 eV, where a functional's error in the gap can weigh heavily on the responses.", "r²SCAN+rVV10": 8.04, "r²SCAN": 7.71, "PBEsol": 7.62, "LDA": 7.3}], "agreement": {"margin": 0.05, "all methods": {"on_each_member's_sign": {"agree": 3, "disagree": 0}, "on_each_pair's_order": {"agree": 3, "disagree": 0}}, "r²SCAN against r²SCAN+rVV10": {"on_each_member's_sign": {"agree": 3, "disagree": 0}, "on_each_pair's_order": {"agree": 3, "disagree": 0}, "mean_difference": -0.353, "mean_absolute_difference_as_percent_of_the_mean_size": 4.3, "mean_absolute_difference_in_changes_between_members_as_percent_of_their_mean_size": 6.1}, "PBEsol against r²SCAN+rVV10": {"on_each_member's_sign": {"agree": 3, "disagree": 0}, "on_each_pair's_order": {"agree": 3, "disagree": 0}, "mean_difference": -0.443, "mean_absolute_difference_as_percent_of_the_mean_size": 5.4, "mean_absolute_difference_in_changes_between_members_as_percent_of_their_mean_size": 11.3}, "LDA against r²SCAN+rVV10": {"on_each_member's_sign": {"agree": 3, "disagree": 0}, "on_each_pair's_order": {"agree": 3, "disagree": 0}, "mean_difference": -0.71, "mean_absolute_difference_as_percent_of_the_mean_size": 8.6, "mean_absolute_difference_in_changes_between_members_as_percent_of_their_mean_size": 9.6}}}, {"quantity": "the wurtzite phase's thickness coupling kt², in %", "methods_and_checks": ["DFT, for one domain at 0 K, from structures that the learned potential PET-MAD proposed. Each functional has its own relaxations. This quantity wasn't checked against measurements in ZnO."], "members": [{"member": "Be", "r²SCAN+rVV10": 10.0, "r²SCAN": 9.1, "PBEsol": 8.3, "LDA": 8.8}, {"member": "Ca", "r²SCAN+rVV10": 16.1, "r²SCAN": 14.7, "PBEsol": 13.1, "LDA": 14.3}, {"member": "Cd", "note": "Its own record lists a doubt. In PBEsol the wurtzite phase's gap is under 0.6 eV, where a functional's error in the gap can weigh heavily on the responses.", "r²SCAN+rVV10": 12.0, "r²SCAN": 11.0, "PBEsol": 9.5, "LDA": 10.2}], "agreement": {"margin": 0.15, "all methods": {"on_each_member's_sign": {"agree": 3, "disagree": 0}, "on_each_pair's_order": {"agree": 3, "disagree": 0}}, "r²SCAN against r²SCAN+rVV10": {"on_each_member's_sign": {"agree": 3, "disagree": 0}, "on_each_pair's_order": {"agree": 3, "disagree": 0}, "mean_difference": -1.1, "mean_absolute_difference_as_percent_of_the_mean_size": 8.7, "mean_absolute_difference_in_changes_between_members_as_percent_of_their_mean_size": 8.2}, "PBEsol against r²SCAN+rVV10": {"on_each_member's_sign": {"agree": 3, "disagree": 0}, "on_each_pair's_order": {"agree": 3, "disagree": 0}, "mean_difference": -2.4, "mean_absolute_difference_as_percent_of_the_mean_size": 18.9, "mean_absolute_difference_in_changes_between_members_as_percent_of_their_mean_size": 21.3}, "LDA against r²SCAN+rVV10": {"on_each_member's_sign": {"agree": 3, "disagree": 0}, "on_each_pair's_order": {"agree": 3, "disagree": 0}, "mean_difference": -1.6, "mean_absolute_difference_as_percent_of_the_mean_size": 12.6, "mean_absolute_difference_in_changes_between_members_as_percent_of_their_mean_size": 9.8}}}, {"quantity": "the wurtzite phase's C33, in GPa", "methods_and_checks": ["DFT, for one domain at 0 K, from structures that the learned potential PET-MAD proposed. Each functional has its own relaxations. Against measurements, the stiffness of stress-free cells in r²SCAN+rVV10 had errors of −19 to +14% (5 values) in ZnO and its alloys."], "members": [{"member": "Be", "r²SCAN+rVV10": 215.0, "r²SCAN": 213.0, "PBEsol": 209.0, "LDA": 230.0}, {"member": "Ca", "r²SCAN+rVV10": 167.0, "r²SCAN": 167.0, "PBEsol": 165.0, "LDA": 180.0}, {"member": "Cd", "note": "Its own record lists a doubt. In PBEsol the wurtzite phase's gap is under 0.6 eV, where a functional's error in the gap can weigh heavily on the responses.", "r²SCAN+rVV10": 189.0, "r²SCAN": 188.0, "PBEsol": 186.0, "LDA": 204.0}], "agreement": {"margin": 1.5, "all methods": {"on_each_member's_sign": {"agree": 3, "disagree": 0}, "on_each_pair's_order": {"agree": 3, "disagree": 0}}, "r²SCAN against r²SCAN+rVV10": {"on_each_member's_sign": {"agree": 3, "disagree": 0}, "on_each_pair's_order": {"agree": 3, "disagree": 0}, "mean_difference": -1.0, "mean_absolute_difference_as_percent_of_the_mean_size": 0.5, "mean_absolute_difference_in_changes_between_members_as_percent_of_their_mean_size": 4.2}, "PBEsol against r²SCAN+rVV10": {"on_each_member's_sign": {"agree": 3, "disagree": 0}, "on_each_pair's_order": {"agree": 3, "disagree": 0}, "mean_difference": -3.67, "mean_absolute_difference_as_percent_of_the_mean_size": 1.9, "mean_absolute_difference_in_changes_between_members_as_percent_of_their_mean_size": 8.3}, "LDA against r²SCAN+rVV10": {"on_each_member's_sign": {"agree": 3, "disagree": 0}, "on_each_pair's_order": {"agree": 3, "disagree": 0}, "mean_difference": 14.3, "mean_absolute_difference_as_percent_of_the_mean_size": 7.5, "mean_absolute_difference_in_changes_between_members_as_percent_of_their_mean_size": 4.2}}}]}